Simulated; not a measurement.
{"what": "Modifying a surface, as before an etch: added Cl, on bare diamond(100), with symmetric dimers (2×1)", "coverage": "4 Cl atoms in the cell, which is 4.0 per nm², or 1/4 for each (1×1) cell of the unreconstructed face", "series": "The coverage changes, through 2, 4, 8, 12, 16 and 20 in the cell.", "method": "Plane-wave PAW DFT in our DFT code, with a smooth cutoff centred on 570 eV, a Γ-centred 3×3 mesh, a dipole correction, and Gaussian smearing of 0.02 eV, extrapolated to zero. Slabs and gases were relaxed in r²SCAN+rVV10. RPBE, rev-vdW-DF2 and HSE06 are single points on the r²SCAN+rVV10 structures and lattice, and of those only rev-vdW-DF2 has dispersion. The cell keeps the untreated lattice, so a modified layer can be strained. Energies have no zero-point, thermal or spin–orbit terms, and none is a barrier. Each slab's energy had a search for lower electronic states, spin-polarised ones included (a lighter one in HSE06). Each gas is the lowest of a few shapes, in each functional's own lowest spin, which needn't be the measured ground state.", "starting_surface": "C₁₂₈H₁₆, over 101.2 Å². The slab was cut from the bulk crystal, with 8 atomic layers and a back of H-ended dimers. The lowest 3 layers and their H are held. In r²SCAN+rVV10 this slab is slightly lower with weak magnetic moments, which may be an artefact of the functional.", "search": "Basin hopping with short anneals, on the learned potentials PET-MAD-XS and PET-MAD-S (1.6), which have no spin, tried 5,321 structures, with the added atoms on the surface, in its bonds and beneath it. The lowest structures with other added elements were also tried here, first on a learned potential. The surface's own atoms could move, but none was added or lost. A structure didn't count if a molecule had come off, if two like added atoms had bonded, if one lay among the held atoms, or if it stood over 6 Å above the starting top. DFT calculated 6 of them and relaxed 4, with PET-MAD-S choosing the optimiser's steps. The lowest in this cell needn't be the real surface's form, nor one that it can reach.", "known_errors": "This kind's check against measurements passed for structures, and missed for energies and levels. In r²SCAN+rVV10, 25 bond lengths of adatoms on metals, Si and Ge were off by a mean 1.3% (0.03 Å), and the commonest site was right in all 30 layers, though for I on Ni(100) the lowest structure was a rebuilt one, and not the measured overlayer. It overbound H, O, Cl and I on metals by a mean 12% of the bond to the free atom (0.41 eV in 14 cases, against a mark of 8%), and by 28% in the four with a halogen. On those 14, rev-vdW-DF2 erred by 12% and RPBE by 5%. They take the lowest calculated coverage, which can be below the measured one. In r²SCAN+rVV10, eight changes of a work function, ionisation energy or electron affinity were off by a mean 38% (0.51 eV, against a mark of 25%), and 11 of 12 measured signs were right. The largest error was 87% (2.6 eV), for O on diamond, where the search found a rebuilt layer that the real surface needn't have. No binding energy was checked on a semiconductor. Against nine measured enthalpies of reactions among main-group gases, the bare electronic energies were off by a mean 2% (0.16 eV) in r²SCAN+rVV10, 8% in RPBE, 5% in rev-vdW-DF2 and 2% in HSE06. Against four of tungsten's fluorides, which also lack spin–orbit coupling, r²SCAN+rVV10 overbound by a mean 7% (0.9 eV). Removal energies haven't been checked against measurements, and aren't etch rates. They can jump by several eV between coverages, with how well the hole heals. Of about 1,600 whose remaining atoms another calculation also reached, a fifth were over 10% lower with the rest in its lowest known form. RPBE's removal energies can be far below the others'. In one test each on Si, TiN and HfO₂, relaxing the slabs in RPBE at its own volume raised them by 1, 5 and 19% (up to 0.65 eV), which closed under a fifth of that difference. A second search, twice as hard and from another seed, ended over 0.05 eV a cell above or below the first in 3 of 78 plain overlayers, and in 33 of 76 rebuilt layers. Those 33 differed by a median 3% of the mean reaction energy (0.04 eV), and four by over 10%. On the same structures and one k-point, VASP differed from our DFT code by a mean 0.7% in both 173 reaction energies (0.01 eV) and 100 removal energies (0.03 eV).", "lowest_structure_in_r²SCAN+rVV10": "The added atoms lie on the surface, and break none of its back bonds.", "reaction_energies_eV (negative is downhill)": [{"reaction": "1/2 Cl₂(g) → Cl(surface)", "mean_from_the_starting_surface": {"r²SCAN+rVV10": -2.28, "RPBE": -1.69, "rev-vdW-DF2": -2.13, "HSE06": -2.05}, "methods_on_its_sign": "they agree", "mean_from_2_to_4_in_the_cell": {"r²SCAN+rVV10": -2.28, "RPBE": -1.68, "rev-vdW-DF2": -2.14, "HSE06": -2.05}}, {"reaction": "Cl(g) → Cl(surface)", "mean_from_the_starting_surface": {"r²SCAN+rVV10": -3.59, "RPBE": -2.98, "rev-vdW-DF2": -3.55, "HSE06": -3.36}, "methods_on_its_sign": "they agree"}, {"reaction": "HCl(g) → Cl(surface) + 1/2 H₂(g)", "mean_from_the_starting_surface": {"r²SCAN+rVV10": -1.32, "RPBE": -0.78, "rev-vdW-DF2": -1.27, "HSE06": -1.07}, "methods_on_its_sign": "they agree"}], "taking_off_an_atom": {"about": "The energy to take one atom of the surface into the gas, alone or with ligands from within 5 Å. PET-MAD-S ranked up to 12 unlike atoms that have enough within that reach, mostly with only their own and the nearest others, and DFT relaxed what the easiest of those left behind. That had no further search, so each value is an upper bound on its reaction's energy in this cell. A lone atom was taken from a modified site. Bonds and moves are net changes, since a like atom can drop into the hole. Only these products were tried.", "from_this_surface": [{"leaves_as": "CCl(g)", "its_unpaired_electrons_in_r²SCAN+rVV10": 1, "energy_eV": {"r²SCAN+rVV10": 8.4, "RPBE": 7.52, "rev-vdW-DF2": 8.69, "HSE06": 8.58}, "methods_on_the_sign": "they agree", "bonds_cut": {"C–C": 3}, "its_ligands": "It had 1 of its 1 ligand already.", "atoms_tried": 6, "largest_move_of_the_rest_Å": 0.35, "doubts": ["Some of these results are doubtful; see the notes after them."], "notes_on_the_results": {"doubts": ["In r²SCAN+rVV10 the program warned of: unconfirmed state.", "In RPBE the program warned of: unconfirmed state.", "In rev-vdW-DF2 the program warned of: unconfirmed state."]}}, {"leaves_as": "CCl₂(g)", "its_unpaired_electrons_in_r²SCAN+rVV10": 0, "energy_eV": {"r²SCAN+rVV10": 9.12, "RPBE": 7.56, "rev-vdW-DF2": 9.05, "HSE06": 9.04}, "methods_on_the_sign": "they agree", "bonds_cut": {"C–C": 3, "C–Cl": 2}, "its_ligands": "It had none of its 2 ligands, and took 2 from other atoms.", "atoms_tried": 4, "largest_move_of_the_rest_Å": 0.56}, {"leaves_as": "CCl₄(g)", "its_unpaired_electrons_in_r²SCAN+rVV10": 0, "energy_eV": {"r²SCAN+rVV10": 10.23, "RPBE": 8.35, "rev-vdW-DF2": 10.29, "HSE06": 9.93}, "methods_on_the_sign": "they agree", "bonds_cut": {"C–C": 3, "C–Cl": 4}, "its_ligands": "It had none of its 4 ligands, and took 4 from other atoms.", "atoms_tried": 1, "largest_move_of_the_rest_Å": 0.57, "doubts": ["Some of these results are doubtful; see the notes after them."], "notes_on_the_results": {"doubts": ["In r²SCAN+rVV10 the program warned of: unconfirmed state.", "In RPBE the program warned of: unconfirmed state.", "In rev-vdW-DF2 the program warned of: unconfirmed state."]}}], "from_the_starting_surface": [{"leaves_as": "C(g)", "its_unpaired_electrons_in_r²SCAN+rVV10": 2, "energy_eV": {"r²SCAN+rVV10": 9.87, "RPBE": 9.75, "rev-vdW-DF2": 10.45, "HSE06": 10.34}, "methods_on_the_sign": "they agree", "bonds_cut": {"C–C": 3}, "atoms_tried": 3, "largest_move_of_the_rest_Å": 0.55, "doubts": ["Some of these results are doubtful; see the notes after them."], "notes_on_the_results": {"doubts": ["In r²SCAN+rVV10 the program warned of: unconfirmed state.", "In RPBE the program warned of: unconfirmed state.", "In rev-vdW-DF2 the program warned of: unconfirmed state."]}}]}, "the_modified_layer": {"about": "All in r²SCAN+rVV10, as means over each group. For the surface's own atoms, two numbers are the values before and after the modification. Bonds are judged by distance. A back bond joins two of the starting surface's atoms, other than H and terminal groups, and counts as broken once it's 25% longer or another atom has gone into it. ICOHP (more negative for a stronger covalent bond, and not a bond energy) and the bond order ICOBI come from our DFT code's own, still provisional projection, and compare only between bonds of the same elements. Bader's charges are left out where their basins are in doubt. Löwdin's depend on the projection, and show only trends.", "added_atoms": [{"atoms": "4 Cl, bonded to 1 C", "height_over_those_Å": 1.59, "Bader_charge_e": -0.22, "Löwdin_charge_e": 0.01, "Cl–C": {"length_Å": 1.766, "ICOHP_eV": -8.63, "ICOBI": 0.98}}], "lowest_and_highest_added_atom_over_the_starting_top_Å": [1.7, 1.72], "mean_distance_to_the_nearest_like_added_atom_Å": {"Cl": 3.16}, "the_surface's_atoms": [{"atoms": "4 C, bonded to 1 Cl of the added atoms", "rise_Å": 0.13, "Bader_charge_e": [-0.04, 0.15], "change_of_Löwdin_charge_e": 0.04, "size_of_the_Hirshfeld_moment_μB": [0.26, 0], "back_bonds_an_atom": {"before": 3.0, "kept": 3.0}, "kept_back_bonds": {"to": "C", "length_Å": [1.469, 1.571], "ICOHP_eV": [-12.84, -10.03], "ICOBI": [1.185, 0.931]}}], "broken_back_bonds_in_the_cell": 0, "the_cell's_net_and_summed_absolute_moments_μB": {"before": [0.0, 4.2], "after": [-0.0, 2.4]}}, "levels_eV": {"about": "The edges are the highest filled and lowest empty levels on the mesh, from the vacuum over the top face. The whole slab's are often states of its untreated back, so the upper half's take only levels with a third or more of their weight above about the starting slab's middle, and can jump by 1 eV or more as a level crosses that share. They are a thin slab's, which may be surface states, and aren't the bulk's ionisation energy or electron affinity.", "edges": {"r²SCAN+rVV10": {"before": {"whole_slab": [-5.97, -4.09], "upper_half": [-5.97, -4.09]}, "after": {"whole_slab": [-6.04, -4.18], "upper_half": [-6.04, -4.18]}}, "HSE06": {"before": {"whole_slab": [-6.35, -3.8], "upper_half": [-6.35, -3.8]}, "after": {"whole_slab": [-6.43, -3.79], "upper_half": [-6.43, -3.79]}}}, "rise_of_the_vacuum_level_over_the_held_atoms'_potential": {"r²SCAN+rVV10": 0.14, "RPBE": 0.08, "rev-vdW-DF2": 0.01, "HSE06": 0.14}}, "other_structures": {"others_that_r²SCAN+rVV10_relaxed_to_within_0.01_to_0.2_eV_a_cell": 1, "some_with_other_sites_or_bonds (which needn't be the next lowest)": [{"r²SCAN+rVV10_energy_above_this_one_eV_a_cell": 0.72, "added_atoms": "4 Cl bonded to 1 C. Broken bonds of the surface's own: 8. New ones: 8."}]}, "structure": {"about": "Relaxed in r²SCAN+rVV10, in Cartesian Å, and without its 64 deepest atoms.", "cell": [[10.062, 0.0, 0.0], [0.0, 10.062, 0.0], [0.0, 0.0, 27.0]], "added": ["Cl 2.52 4.11 10.75", "Cl 7.55 4.11 10.75", "Cl 2.52 0.94 10.73", "Cl 7.55 0.94 10.73"], "others": ["C 7.55 3.36 9.15", "C 2.52 3.36 9.15", "C 7.55 1.71 9.14", "C 2.52 1.71 9.14", "C 0.00 8.27 9.03", "C 5.03 8.27 9.03", "C 7.55 8.26 9.02", "C 2.52 8.26 9.02", "C 0.00 6.87 9.01", "C 5.03 6.87 9.01", "C 7.55 6.87 9.01", "C 2.52 6.87 9.01", "C 5.03 3.23 9.00", "C 0.00 3.23 9.00", "C 5.03 1.85 8.98", "C 0.00 1.85 8.98", "C 6.29 8.74 8.35", "C 8.80 8.74 8.35", "C 1.26 8.74 8.35", "C 3.77 8.74 8.35", "C 6.30 3.71 8.34", "C 8.79 3.71 8.34", "C 1.27 3.71 8.34", "C 3.76 3.71 8.34", "C 6.29 6.41 8.32", "C 8.80 6.41 8.32", "C 1.26 6.41 8.32", "C 3.77 6.41 8.32", "C 6.30 1.37 8.31", "C 8.79 1.37 8.31", "C 3.76 1.37 8.31", "C 1.27 1.37 8.31", "C 6.29 0.01 7.53", "C 8.80 0.01 7.53", "C 3.77 0.01 7.53", "C 1.26 0.01 7.53", "C 6.29 5.05 7.53", "C 3.77 5.05 7.53", "C 8.80 5.05 7.53", "C 1.26 5.05 7.53", "C 6.32 2.56 7.30", "C 8.78 2.56 7.30", "C 3.74 2.56 7.30", "C 1.29 2.56 7.30", "C 6.29 7.60 7.28", "C 8.81 7.60 7.28", "C 1.26 7.60 7.28", "C 3.78 7.60 7.28", "C 5.03 5.05 6.59", "C 5.03 0.01 6.59", "C 0.00 5.05 6.59", "C 0.00 0.01 6.59", "C 7.55 5.05 6.59", "C 2.52 5.05 6.59", "C 7.55 0.01 6.59", "C 2.52 0.01 6.59", "C 5.03 2.56 6.47", "C 0.00 2.56 6.47", "C 7.55 7.59 6.44", "C 2.52 7.59 6.44", "C 5.03 7.59 6.44", "C 0.00 7.59 6.44", "C 7.55 2.56 6.43", "C 2.52 2.56 6.43", "C 5.03 1.26 5.69", "C 0.00 1.26 5.69", "C 5.03 6.29 5.68", "C 0.00 6.29 5.68", "C 7.55 6.29 5.68", "C 2.52 6.29 5.68", "C 7.55 1.26 5.68", "C 2.52 1.26 5.68", "C 5.03 3.82 5.58", "C 0.00 3.82 5.58", "C 5.03 8.85 5.56", "C 0.00 8.85 5.56", "C 7.55 8.85 5.56", "C 2.52 8.85 5.56", "C 7.55 3.82 5.56", "C 2.52 3.82 5.56"]}, "run_times": ["r²SCAN+rVV10 relaxation of the starting surface in our DFT code, with other functionals' single points (144 atoms): 2,129 s on 16 vCPUs (AMD EPYC).", "r²SCAN+rVV10 relaxations of a gas in our DFT code, with other functionals' single points, 8 runs (1 to 5 atoms): 29 to 727 s each on 8 vCPUs (AMD EPYC, Intel Xeon).", "relaxations with the treatment undone, on the learned potential PET-MAD-S (1.6): 49 s on 16 vCPUs (AMD EPYC).", "r²SCAN+rVV10 relaxations of the surfaces that products leave behind, in our DFT code, with other functionals' single points, 2 runs (143 to 146 atoms): 2,890 to 10,971 s each on 16 vCPUs (AMD EPYC).", "HSE06 single points in our DFT code, from r²SCAN+rVV10's states (143 atoms): 88 s on one H200.", "basin hopping on the learned potentials PET-MAD-XS and PET-MAD-S (1.6), 2 runs (148 atoms): 1,867 to 2,125 s each on 16 vCPUs (AMD EPYC, Intel Xeon).", "r²SCAN+rVV10 relaxations of a coverage's candidates in our DFT code, with other functionals' single points, 2 runs (148 atoms): 2,628 to 5,553 s each on 16 vCPUs (AMD EPYC, AMD EPYC 9755).", "relaxations with a learned potential, and not DFT (148 atoms): 1 s on one shared H100.", "HSE06 single points in our DFT code, from r²SCAN+rVV10's states (148 atoms): 225 s on one H100.", "a look for atoms to remove, on the learned potential PET-MAD-S (1.6): 84 s on 16 vCPUs (AMD EPYC)."]}